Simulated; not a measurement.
{"subject": "Diffusion of one Ni adatom at a B step (with a triangular microfacet) of Ru(0001)", "series": ["Adatoms at a B step (with a triangular microfacet) of Ru(0001), in which the adatom changes", "Ni adatoms at a B step (with a triangular microfacet) of metals' close-packed faces, in which the substrate's metal changes"], "substrate": "The cell has Ru₁₀₈ and one adatom, in 8.07 × 19.12 Å at 90°, and is 24.6 Å high. It was cut from the hcp crystal (a = 2.691 Å in PBEsol, and r²SCAN+rVV10's c/a of 1.577), with close-packed rows along x, and its lowest 54 atoms are held. The slab is the vicinal (1 0 -1 8) face, whose straight steps have no kinks and lie only four or five rows apart. The clean slab was relaxed in each semilocal method, also from one random shake, which found nothing lower by over 0.02 eV. No other reconstruction was tried, whatever the real face does.", "method": {"PBEsol": "Plane-wave PAW in the DFT code, with a cutoff of 420 eV (the middle of a smooth one), 4 × 2 k-points shifted off Γ, Gaussian smearing of 0.15 eV extrapolated to zero, and a dipole correction. Spin is collinear, with a free moment. Each site and saddle is converged to 0.03 eV/Å on DFT's own forces, and each saddle's DFT curvature along its path is negative or nearly zero, unless a doubt says otherwise. Forces had an SCF tolerance of 1e-6 eV an atom, which is looser than the default. Each energy had the default, and the program's search for lower electronic states. In a magnetic slab that search keeps the order of the slab's moments.", "r²SCAN+rVV10": "Converged in the same way at its own lattice constant (+0.2%), with a cutoff of 510 eV. Its points began at PBEsol's, and it had no search of its own for other sites or paths.", "RPBE": "Converged in the same way at its own lattice constant (+1.6%), with a cutoff of 420 eV. Its points began at PBEsol's, and it had no search of its own for other sites or paths.", "search": "The learned potential PET-OMat-S v1.0.0 and then PET-OMAD-S v1.0.0, corrected to this case's 41 PBEsol points, proposed the structures. From 17 unlike places it found 8 sites and traced 5 paths between sites, and 3 exchanges with one surface atom, of which DFT followed the lowest if it came within about 0.6 eV of the hops. Every energy here is DFT's, but which sites a saddle joins, and the stability of each point in other directions, rest on that corrected potential.", "left_out": "The energies have no zero-point or thermal part, and no spin–orbit coupling. The cell is neutral, and the surface has no defects but those named."}, "known_errors": ["Against 5 measured barriers along steps, r²SCAN+rVV10's median error is 35% (0.27 eV), and against 10 measured Ehrlich–Schwoebel barriers it is 0.15 eV (120% of their mean size), with 0.68 eV the worst. PBEsol's are 39% and 136%, and RPBE's 30% and 98%. Always guessing the median measured value would err by 18% and 0.05 eV (44%), so both miss our marks. It was noticed afterwards that one measured descent probably counts from a trap at the step's brink. Counted so, r²SCAN+rVV10's median error falls to 0.10 eV (85%), which still misses. Real steps have kinks, at which descent can be easier. On flat faces, mostly of metals, r²SCAN+rVV10's barriers have a median error of 26% against 87 measurements, which misses our mark of 20%.", "Against 26 measured adsorption energies of metal atoms, nearly all on metals, r²SCAN+rVV10's median error is 26% (0.53 eV; always guessing the measured median gives 15%), and it binds too strongly in 21. That misses our mark of 10%.", "A harder search from other starts, begun on another potential, was made for 7 random cases of this sort (1 slower one had not ended, and may do worse). It changed none of 27 barriers by over 0.03 eV, and 1 more had a value in only one of the searches. Rearranged structures are only met by chance, and it met one over 0.1 eV below the usual search's lowest in none of those cases.", "In 4 random cases at steps, one more layer with a finer k-mesh and more vacuum changed barriers by a mean of 0.02 eV (4% of their mean size) and at most 0.05 eV, and adsorption energies by a mean of 0.01 eV (1% or less of their mean size) and at most 0.01 eV. It changed one case's Ehrlich–Schwoebel barriers by more, from +0.09 to -0.06 eV by a hop, and from -0.07 to -0.16 by exchange. Wider terraces weren't tried. "], "meanings": "An adsorption energy is from the clean slab and the free atom, and is negative where the atom binds. The terrace's hop runs along the step, between the first and second rows behind the edge's own. A barrier for descending counts from the lowest site at the brink, or from the terrace's if the brink has none. An Ehrlich–Schwoebel barrier is the descent's saddle less that of the terrace's hop. In an exchange the adatom takes the place of an atom of the edge, and pushes it out to the step's foot. Exchange on the terrace and along the foot isn't covered, though on some (100) faces it is the terrace's easier move.", "doubts": ["Some of these results are doubtful; see the notes after them."], "energies_eV": {"barrier for hopping on the terrace": {"PBEsol": 0.303, "r²SCAN+rVV10": 0.27, "RPBE": 0.263}, "barrier for hopping along the step's foot": {"PBEsol": 0.52, "r²SCAN+rVV10": 0.496, "RPBE": 0.456}, "barrier for descending by a hop": {"PBEsol": 0.565, "r²SCAN+rVV10": 0.577, "RPBE": 0.464}, "Ehrlich–Schwoebel barrier, by a hop": {"PBEsol": 0.383, "r²SCAN+rVV10": 0.435, "RPBE": 0.3}, "barrier for descending by exchange": {"PBEsol": 1.006, "r²SCAN+rVV10": 0.814, "RPBE": 0.934}, "Ehrlich–Schwoebel barrier, by exchange": {"PBEsol": 0.825, "r²SCAN+rVV10": 0.673, "RPBE": 0.77}, "energy at the step's foot, from the terrace": {"PBEsol": -0.61, "r²SCAN+rVV10": -0.568, "RPBE": -0.458}, "adsorption energy at the step's foot": {"PBEsol": -5.32, "r²SCAN+rVV10": -4.577, "RPBE": -4.041}}, "agreement_between_methods": ["The barrier for hopping along the step's foot spans 0.064 eV among these 3 methods, or 13% of their mean size.", "The adsorption energy at the step's foot spans 1.279 eV among these 3 methods, or 28% of their mean size.", "Of descent by a hop and descent by exchange, descent by a hop is lower in PBEsol, r²SCAN+rVV10 and RPBE.", "They agree on the sign of each energy that more than one of them gives."], "rates_per_second": {"about": "At 25, 100, 250 and 400 °C, for crossing one copy of that saddle from the site that its barrier counts from, by transition-state theory with no tunnelling or recrossing. Every method takes PBEsol's prefactors, which treat the adatom alone, on a held slab, as a quantum harmonic oscillator. The prefactors haven't been checked against measurements, and an error of 0.1 eV in a barrier changes a rate 49-fold at 25 °C and 5.6-fold at 400 °C.", "hopping on the terrace": {"prefactor": "3.4e12, 3.4e12, 3.4e12, 3.4e12 (from vibrations of 3.6, 3.7 and 6.8 THz at the site, and 3.9 and 6.8 THz across the saddle)", "PBEsol": "2.6e7, 2.7e8, 4.1e9, 1.8e10", "r²SCAN+rVV10": "9.3e7, 7.6e8, 8.5e9, 3.2e10", "RPBE": "1.2e8, 9.5e8, 9.9e9, 3.6e10", "fastest_over_slowest": "4.7, 3.5, 2.4, 2"}, "hopping along the step's foot": {"prefactor": "1.5e12, 1.5e12, 1.5e12, 1.5e12 (from vibrations of 2.0, 3.8 and 6.7 THz at the site, and 5.7 and 6.0 THz across the saddle)", "PBEsol": "2.4e3, 1.4e5, 1.5e7, 1.9e8", "r²SCAN+rVV10": "6.2e3, 3.0e5, 2.5e7, 2.9e8", "RPBE": "2.9e4, 1.0e6, 6.1e7, 5.8e8", "fastest_over_slowest": "12, 7.3, 4.1, 3"}, "descending by a hop": {"prefactor": "2.2e12, 2.2e12, 2.2e12, 2.2e12 (from vibrations of 3.0, 3.3 and 7.0 THz at the site, and 4.5 and 7.1 THz across the saddle)", "PBEsol": "6.2e2, 5.1e4, 7.9e6, 1.3e8", "r²SCAN+rVV10": "3.9e2, 3.5e4, 6.1e6, 1.0e8", "RPBE": "3.1e4, 1.2e6, 7.4e7, 7.4e8", "fastest_over_slowest": "81, 34, 12, 7"}, "descending by exchange": {"prefactor": "3.4e12, 3.4e12, 3.4e12, 3.4e12 (assumed to be that for hopping on the terrace, so these rates may be tenfold off or more)", "PBEsol": "3.4e-5, 8.8e-2, 6.9e2, 9.9e4", "r²SCAN+rVV10": "5.9e-2, 3.4e1, 4.9e4, 2.7e6", "RPBE": "5.5e-4, 8.2e-1, 3.4e3, 3.4e5", "fastest_over_slowest": "1.8e3, 3.9e2, 71, 27"}}, "sites_and_saddles_in_PBEsol": {"terrace site": {"nearest_neighbours_A": "1 Ru at 2.36, 2 Ru at 2.37", "distance_beyond_the_edge's_row_A": -3.75, "height_over_the_edge's_row_A": 1.76, "most_displaced_atom_of_the_slab": "Ru, by 0.09 Å", "adatom's_Bader_charge_e": 0.01, "adatom's_Hirshfeld_moment_muB": 0.0, "change_in_the_work_function_eV": -0.17, "atoms_around_the_adatom_A": "Ni 0.00 0.00 0.00; Ru 0.00 1.97 -1.31; Ru 1.41 -0.44 -1.85; Ru -1.41 -0.44 -1.85; Ru 2.69 1.89 -1.35; Ru -2.69 1.89 -1.35; Ru 0.00 -2.67 -2.38; Ru 0.00 0.82 -3.68"}, "saddle on the terrace": {"energy_over_the_terrace_site_eV": 0.303, "nearest_neighbours_A": "2 Ru at 2.32, 1 Ru at 2.75", "distance_beyond_the_edge's_row_A": -3.26, "height_over_the_edge's_row_A": 1.85, "most_displaced_atom_of_the_slab": "Ru, by 0.08 Å", "adatom's_Bader_charge_e": 0.02, "adatom's_Hirshfeld_moment_muB": 0.0, "change_in_the_work_function_eV": -0.18, "adatom's_rough_share_of_the_motion_along_the_path": 0.96, "atoms_around_the_adatom_A": "Ni 0.00 0.00 0.00; Ru -0.90 1.50 -1.52; Ru 0.53 -0.91 -2.06; Ru 1.80 1.42 -1.51; Ru -2.19 -0.86 -2.03; Ru 0.49 3.60 -1.07; Ru 3.18 -0.87 -2.05; Ru -0.86 0.37 -3.88; Ru -0.87 -3.13 -2.57; Ru -3.57 1.43 -1.55"}, "site at the brink": {"energy_over_the_terrace_site_eV": 0.122, "nearest_neighbours_A": "2 Ru at 2.38, 1 Ru at 2.41", "distance_beyond_the_edge's_row_A": -1.51, "height_over_the_edge's_row_A": 1.83, "most_displaced_atom_of_the_slab": "Ru, by 0.05 Å", "adatom's_Bader_charge_e": 0.01, "adatom's_Hirshfeld_moment_muB": 0.0, "change_in_the_work_function_eV": -0.17, "atoms_around_the_adatom_A": "Ni 0.00 0.00 0.00; Ru 1.37 -0.32 -1.92; Ru -1.38 -0.32 -1.92; Ru 0.00 1.91 -1.48; Ru 0.00 -2.58 -2.43; Ru 2.70 1.88 -1.44; Ru -2.70 1.88 -1.44; Ru 0.00 0.91 -3.74"}, "saddle of the descent by a hop": {"energy_over_the_terrace_site_eV": 0.687, "nearest_neighbours_A": "2 Ru at 2.28", "distance_beyond_the_edge's_row_A": 0.96, "height_over_the_edge's_row_A": 1.51, "most_displaced_atom_of_the_slab": "Ru, by 0.10 Å", "adatom's_Bader_charge_e": -0.01, "adatom's_Hirshfeld_moment_muB": 0.0, "change_in_the_work_function_eV": -0.15, "adatom's_rough_share_of_the_motion_along_the_path": 0.99, "atoms_around_the_adatom_A": "Ni 0.00 0.00 0.00; Ru 1.44 -0.59 -1.67; Ru -1.44 -0.59 -1.67; Ru 0.00 -2.75 -2.15; Ru 0.00 0.75 -3.42; Ru 4.04 -0.61 -1.70; Ru 2.69 -2.77 -2.16; Ru 2.70 0.75 -3.43; Ru -2.69 -2.77 -2.16; Ru -2.70 0.75 -3.43; Ru 1.34 2.99 -3.00; Ru -1.35 2.99 -3.00"}, "saddle of the descent by exchange": {"energy_over_the_terrace_site_eV": 1.128, "nearest_neighbours_A": "1 Ru at 2.29, 1 Ru at 2.35, 1 Ru at 2.36", "distance_beyond_the_edge's_row_A": -0.77, "height_over_the_edge's_row_A": 1.13, "most_displaced_atom_of_the_slab": "Ru, by 1.20 Å, with its neighbours 1 Ni at 2.29, 2 Ru at 2.43, 1 Ru at 2.82, 1 Ru at 2.87, 1 Ru at 2.89 Å", "adatom's_Bader_charge_e": -0.04, "adatom's_Hirshfeld_moment_muB": 0.0, "change_in_the_work_function_eV": -0.01, "adatom's_rough_share_of_the_motion_along_the_path": 0.44, "atoms_around_the_adatom_A": "Ni 0.00 0.00 0.00; Ru 0.01 2.18 -0.70; Ru -1.43 -1.24 -1.40; Ru 1.43 -1.24 -1.40; Ru -2.63 1.03 -0.91; Ru 2.63 1.03 -0.91; Ru 0.00 0.06 -3.22; Ru -1.35 2.37 -2.71; Ru 1.36 2.37 -2.71; Ru 0.00 -3.46 -1.92; Ru -2.67 0.06 -3.22; Ru 2.68 0.06 -3.22"}, "site at the step's foot": {"energy_over_the_terrace_site_eV": -0.61, "nearest_neighbours_A": "1 Ru at 2.38, 1 Ru at 2.53, 1 Ru at 2.54, 1 Ru at 2.60, 1 Ru at 2.61", "distance_beyond_the_edge's_row_A": 2.28, "height_over_the_edge's_row_A": -0.12, "most_displaced_atom_of_the_slab": "Ru, by 0.07 Å", "adatom's_Bader_charge_e": -0.01, "adatom's_Hirshfeld_moment_muB": 0.0, "change_in_the_work_function_eV": -0.02, "atoms_around_the_adatom_A": "Ni 0.00 0.00 0.00; Ru 0.01 -0.92 -2.19; Ru -1.34 1.34 -1.68; Ru 1.37 1.34 -1.68; Ru -1.33 -2.20 -0.38; Ru 1.36 -2.20 -0.38; Ru -2.69 -0.90 -2.14; Ru 2.72 -0.90 -2.14; Ru 0.01 3.65 -1.20; Ru 0.01 1.07 -3.88"}, "saddle along the step's foot": {"energy_over_the_terrace_site_eV": -0.09, "nearest_neighbours_A": "2 Ru at 2.33, 2 Ru at 2.66", "distance_beyond_the_edge's_row_A": 2.22, "height_over_the_edge's_row_A": -0.05, "most_displaced_atom_of_the_slab": "Ru, by 0.13 Å", "adatom's_Bader_charge_e": 0.04, "adatom's_Hirshfeld_moment_muB": 0.0, "change_in_the_work_function_eV": -0.04, "adatom's_rough_share_of_the_motion_along_the_path": 0.96, "atoms_around_the_adatom_A": "Ni 0.00 0.00 0.00; Ru 0.00 1.47 -1.81; Ru 0.00 -2.30 -0.41; Ru -1.34 -0.83 -2.14; Ru 1.34 -0.83 -2.14; Ru 2.68 -2.20 -0.41; Ru -2.68 -2.20 -0.41; Ru -2.68 1.41 -1.75; Ru 2.68 1.41 -1.75; Ru -1.34 3.72 -1.27; Ru 1.34 3.72 -1.27; Ru 0.00 -3.16 -2.74"}}, "clean_surface": {"work_function_eV": {"PBEsol": 4.85, "r²SCAN+rVV10": 4.81, "RPBE": 4.54}, "largest_Hirshfeld_moment_of_an_atom_muB": {"PBEsol": 0.0, "r²SCAN+rVV10": 0.88, "RPBE": 0.0}}, "free_atom": {"moment_muB": {"PBEsol": 2.0, "r²SCAN+rVV10": 2.0, "RPBE": 2.0}}, "notes_on_the_results": {"doubts": ["For the terrace site, saddle on the terrace, site at the brink, saddle of the descent by a hop, saddle of the descent by exchange and saddle along the step's foot, the program warned in r²SCAN+rVV10 that it couldn't confirm the electronic state as the lowest.", "The clean slab is magnetic in r²SCAN+rVV10 (up to 0.88 μB on an atom), but not in PBEsol and RPBE. That magnetism may be an error of the functional, which its values then carry."]}, "run_times": ["r²SCAN+rVV10 relaxation of a bulk metal in the DFT code (2 atoms): 12 s on 8 vCPUs (AMD EPYC).", "r²SCAN+rVV10 relaxation of a clean slab (108 atoms): 2,992 s on 32 vCPUs (AMD EPYC).", "PBEsol relaxation of a bulk metal in the DFT code (2 atoms): 8 s on 8 vCPUs (AMD EPYC).", "PBEsol relaxation of a clean slab, 2 runs (108 atoms): 155 to 531 s each on 16 vCPUs (AMD EPYC).", "search for sites and paths on the learned potential PET-OMat-S v1.0.0 (109 atoms): 245 s on 8 vCPUs (AMD EPYC).", "PBEsol single points that steer the search in the DFT code, 9 runs (109 atoms): 298 to 883 s each on 16 vCPUs (AMD EPYC, Intel Xeon).", "search for sites and paths on the learned potential PET-OMAD-S v1.0.0, corrected to the DFT points so far, 3 runs (109 atoms): 296 to 317 s each on 8 vCPUs (AMD EPYC).", "PBEsol points that settle a minimum, and its search for lower states, in the DFT code, 3 runs (109 atoms): 873 to 1,591 s each on 16 vCPUs (Intel Xeon).", "PBEsol points that settle a saddle, and its search for lower states, in the DFT code, 4 runs (109 atoms): 1,249 to 4,625 s each on 16 vCPUs (AMD EPYC, Intel Xeon).", "PBEsol single point of a clean slab, with the search for lower states, in the DFT code (108 atoms): 461 s on 16 vCPUs (AMD EPYC).", "PBEsol states of a free atom in the DFT code (1 atoms): 58 s on 8 vCPUs (AMD EPYC).", "PBEsol single points for the adatom's vibrations in the DFT code, 6 runs (109 atoms): 620 to 1,101 s each on 16 vCPUs (AMD EPYC 9755, Intel Xeon 6975P-C).", "single point of the clean slab, with no result as it ran out of memory: 9,619 s on 16 vCPUs (Intel Xeon 6975P-C).", "r²SCAN+rVV10 single point of a clean slab, with the search for lower states, in the DFT code (108 atoms): 3,472 s on 32 vCPUs (AMD EPYC).", "r²SCAN+rVV10 states of a free atom in the DFT code (1 atoms): 150 s on 8 vCPUs (AMD EPYC).", "r²SCAN+rVV10 points that settle a minimum, and its search for lower states, in the DFT code, 3 runs (109 atoms): 1,763 to 7,844 s each on 32 vCPUs (AMD EPYC, Intel Xeon).", "r²SCAN+rVV10 points that settle a saddle, and its search for lower states, in the DFT code, 4 runs (109 atoms): 2,653 to 21,841 s each on 32 vCPUs (AMD EPYC, Intel Xeon).", "RPBE relaxation of a bulk metal in the DFT code (2 atoms): 8 s on 8 vCPUs (AMD EPYC).", "RPBE relaxation of a clean slab, 2 runs (108 atoms): 160 to 691 s each on 16 vCPUs (AMD EPYC).", "RPBE single point of a clean slab, with the search for lower states, in the DFT code (108 atoms): 752 s on 16 vCPUs (AMD EPYC).", "RPBE states of a free atom in the DFT code (1 atoms): 18 s on 8 vCPUs (AMD EPYC).", "RPBE points that settle a minimum, and its search for lower states, in the DFT code, 3 runs (109 atoms): 878 to 2,264 s each on 16 vCPUs (AMD EPYC, Intel Xeon).", "RPBE points that settle a saddle, and its search for lower states, in the DFT code, 4 runs (109 atoms): 888 to 4,121 s each on 16 vCPUs (AMD EPYC, Intel Xeon)."]}